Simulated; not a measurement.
{"formula": "AuSbOSe", "space_group": "P2_1", "property": "refractive index and optical absorption", "method": {"name": "r²SCAN by independent particles, moved to HSE06's gap, without excitons, local fields, phonons or spin–orbit coupling", "program": "dft", "known_error": "In our tests on 54 crystals with direct gaps over 1.2 eV, it missed the refractive index measured below the gap by 3% on average, while Abbe numbers were about a quarter too high, and absorption near the edge was often only half the measured."}, "notes": ["If p, d or f levels of Au and Sb form a band edge, spin–orbit coupling mixes them, which can brighten a weak or forbidden transition, though not one that parity forbids, and can shrink the spread between polarisations.", "The onsets share the error of HSE06's gap. In our tests on 150 semiconductors to which it gave 1 to 4 eV, HSE06 missed the measured gap by 0.3 eV on average, and was up to about 1 eV too narrow in ionic ones.", "Coordinates of k are in the reciprocal axes of the conventional cell.", "The remaining notes are on the crystal's structure and ground state.", "In our tests on compounds of Rh, Ir, Pd, Pt or Au with oxygen or a halogen, the gap in r²SCAN was typically 30 to 50% narrower than HSE06's, which may itself be too wide."], "caution": "Some of these results are doubtful; see the notes after them.", "structure": {"cell": {"a": 6.446, "b": 5.356, "c": 12.142, "beta": 101.49}, "sites": [["Au", "2a", 0.1496, 0, 0.4933], ["Au", "2a", 0.3845, 0.795, 0.3032], ["Sb", "2a", 0.1013, 1.1035, 0.8211], ["Sb", "2a", 0.4625, 1.0793, 0.0779], ["O", "2a", 0.3275, 0.8419, 0.9528], ["O", "2a", 0.3009, 0.3205, 0.932], ["Se", "2a", -0.0539, 0.5328, 0.7095], ["Se", "2a", 0.3511, 0.9709, 0.6841]], "relaxed_in": "r²SCAN", "starting_structure": "a calculated one from the Open Quantum Materials Database"}, "values": {"refractive_index_at_long_wavelengths": 2.54, "electronic_permittivity": 6.47, "refractive_index_at_589_nm": 2.79, "refractive_index_at_589_nm_by_polarisation": {"at 6° from a": 2.74, "nearly perpendicular to the ab plane": 2.8, "along b": 2.83}, "birefringence_at_long_wavelengths": 0.071, "birefringence_at_589_nm": 0.084, "abbe_number": null, "onset_of_direct_absorption_at_1_per_μm_eV": 2.58, "onset_above_band_gap_eV": 0.25, "onset_of_direct_absorption_at_10_per_μm_eV": 3.0, "direct_absorption_at_589_nm_per_μm": 0, "efficiency_of_an_ideal_solar_cell_0.5_μm_thick_by_direct_absorption_percent": 8.5}, "ground_state": {"method": "r²SCAN", "program": "dft", "energy_above_hull_meV_per_atom": 104, "magnetic_order": "none"}, "notes_on_the_results": {"notes": ["Every transition is moved up by 0.53 eV, which makes the least direct gap 2.43 eV, as in HSE06. The band gap in HSE06 is 2.33 eV, and without phonons nothing is absorbed between the two.", "The transition across r²SCAN's least direct gap, at a point near k = (0.4, 0, 0.27), is weak: its Kane energy 2|p|²/m is 0.04 eV, as a mean over polarisations. The first transition at that point whose mean Kane energy is 1 eV or more lies 1.55 eV higher.", "Some polarisation reaches 1 per μm at 2.54 eV, and at 2.90 eV all of them do, a spread of 0.36 eV. The first polarisation lies at 7° from a and the last at 35° from c, 73° apart. In between, the strongest absorption falls back to 1.2 per μm, at 2.79 eV.", "Up to 9 eV, the mean ε₂, smoothed by 0.1 eV, has a peak of 9.2 at 4.8 eV.", "The mean index rises by 0.2793 from 656 to 486 nm, for an Abbe number of 6.4, which doesn't count, since the crystal absorbs at or near those wavelengths.", "Sunlight (AM1.5G) offers 8.5 mA/cm² above the band gap of 2.33 eV, of which a film 500 nm thick on a mirror, with no reflection at its front, absorbs 4.6 by direct transitions. With only the radiative loss of a perfect absorber with that gap, a film's efficiency would be 8.5%.", "Spin–orbit coupling, which is left out, narrows the least direct gap by 0.09 eV, and may move the onsets by as much.", "The remaining notes are on the crystal's structure and ground state.", "The crystal's relaxation moved far from the starting structure."]}, "run_times": {"this_property": ["HSE06 single point with band energies (16 atoms, 24 k-points, bands at 6 k-points): 46 s on 16 vCPUs (AMD EPYC).", "r²SCAN single point with independent-particle optics (16 atoms, 48 k-points, 24-point k-mesh for the optics, 187 bands, k·p interpolation between the k-points): 1.9 min on 4 vCPUs (AMD EPYC).", "r²SCAN single point with independent-particle optics (16 atoms, 48 k-points, 1 k-point for the optics, 29 empty bands): 59 s on 4 vCPUs (AMD EPYC).", "Together these used 24 vCPU-minutes."]}}